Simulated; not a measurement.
{"formula": "YZr2Ru", "space_group": "Immm", "property": "electric field gradients and quadrupole couplings", "method": {"name": "r²SCAN", "program": "dft", "known_error": "In our tests on 74 crystals, 83 quadrupole couplings of various elements lay typically 10% from the measured ones, and within 25% four times in five, though small ones can be far off."}, "notes": ["The gradients are for atoms at rest. Vzz is the tensor's principal value of largest size. A coupling is the size of eQVzz/h, for the isotope's tabulated quadrupole moment Q (Stone, IAEA, INDC(NDS)-0833, 2021)."], "caution": "Some of these results are doubtful; see the notes after them.", "structure": {"cell": {"a": 3.376, "b": 5.109, "c": 10.265}, "sites": [["Y", "2a", 0, 0, 0], ["Zr", "4j", 0.5, 0, 0.2935], ["Ru", "2c", 0.5, 0.5, 0]], "relaxed_in": "r²SCAN", "starting_structure": "a calculated one from the Alexandria database"}, "values": {"sites": {"Y": {"Vzz_1e21_V_per_m2": -7.36, "asymmetry": 0.67}, "Zr": {"Vzz_1e21_V_per_m2": 6.67, "asymmetry": 0.74, "isotope": "91Zr", "quadrupole_coupling_size_MHz": 28.4, "highest_NQR_line_MHz": 7.83}, "Ru": {"Vzz_1e21_V_per_m2": 6.03, "asymmetry": 0.83, "Vzz_axis": "along c", "isotope": "101Ru", "quadrupole_coupling_size_MHz": 67.1, "highest_NQR_line_MHz": 18.2}}}, "ground_state": {"method": "r²SCAN", "program": "dft", "energy_above_hull_meV_per_atom": 75, "magnetic_order": "none"}, "notes_on_the_results": {"notes": ["By Löwdin's projections, Ru's d orbitals hold 7.47 electrons, and dxy + dx²−y² − (dxz + dyz)/2 − dz² is +0.06, with z along the axis of Vzz. These counts move charge from anions to cations, so they compare only between sites with like neighbours, and to about 0.03 electron. A positive imbalance makes Vzz more positive, but uneven p orbitals, which aren't counted, often outweigh it.", "At Y and Zr, a coarser mesh of k-points may change the gradient by up to a quarter, or by 0.04 × 10²¹ V/m² where it is small.", "Where the asymmetry is near 1, Vzz's sign and axis say little."]}, "run_times": {"this_property": ["r²SCAN single point with electric field gradients, 2 runs (4 atoms): 12 s (4,608 k-points) and 22 s (11,664 k-points) on 16 vCPUs (AMD EPYC).", "r²SCAN single point (4 atoms, 2,560 k-points): 33 s on 4 vCPUs (AMD EPYC).", "Together these used 11 vCPU-minutes."]}}